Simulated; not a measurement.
{"material": "amorphous Ti₈₆Nb₁₄ oxide", "family": "optical oxide films and glasses", "design": {"base": "Ti", "second": "Nb", "second_percent": 14, "third": null, "third_percent": 0, "fourth": null, "fourth_percent": 0}, "nominal_atomic_percent": {"Nb": 4.56, "O": 67.43, "Ti": 28.01}, "method": "One cell of this glass, which learned potentials quenched from the melt and DFT then relaxed. One cell's values scatter about the glass's. Springs kept the hot anions from pairing. So fast a quench leaves more disorder than a real glass has, and the composition may really crystallise or unmix. VASP then calculated the cells in r²SCAN+rVV10 at one k-point, without spin. A cell counts as relaxed if no force is over 0.15 eV/Å. A learned potential proposes how the ions follow a strain or a field, and directions in which it slides are pinned. That can leave one cell's modulus a fifth too high. The moduli are Voigt's averages, an upper bound. Neighbours are counted within 1.32 times the cation's usual distance to its three nearest anions, and their means are over the cations. The mean bond length averages each kind of bond's median. The formation energy is from the elements' crystals and molecules, whose runs had their own cutoff and k-meshes, with no correction. The electrons' responses are plain r²SCAN's. The spectrum is of independent electrons on a finer mesh, with the empty bands raised by HSE06's shift. Tauc's line is fitted where α is 30,000 to 200,000 per cm, and no gap is given where it ends well below the cells' lowest transitions. The index is at 633 nm, from ε∞ in a finite field, with that spectrum's dispersion.", "check_against_measurements": {"summary": "Against measurements on dense films and bulk glasses of oxides and oxynitrides, this method's mean error, and its root-mean-square error in a change, were: density 1% low and 5% (45 cases); Young's modulus 18% low and 21% (29 cases); index 1% high and 3% (34 cases); dielectric constant κ 3% low and 37% (76 cases); Tauc gap 13% low and 23% (31 cases, and 1 with no value). Over amorphous materials of all sorts, they were 1% high and 2% for 50 bond lengths, and 1% high and 13% for 53 coordination numbers. No formation energy or thermal conductivity was compared.", "properties": {"density": {"bar": "met", "least_change_taken_as_resolved": "12%"}, "Young's modulus": {"bar": "missed, with an error in a change of 21% (23% among films), against a bar of 11% and 64% for predicting no change", "least_change_taken_as_resolved": "26%"}, "refractive index": {"bar": "missed, with an error in a change of 4.1% among films, against a bar of 3.5% and 19% for predicting no change", "least_change_taken_as_resolved": "7%"}, "dielectric constant κ": {"bar": "missed, with an error in a change of 37% (45% among films), against a bar of 15% and 90% for predicting no change", "least_change_taken_as_resolved": "57%"}, "Tauc gap": {"bar": "missed, with an error in a change of 23%, against a bar of 9% and 39% for predicting no change", "least_change_taken_as_resolved": "26%"}, "mean bond length": {"bar": "missed, with an error in a change of 2.7% among films, against a bar of 2% and 22% for predicting no change", "least_change_taken_as_resolved": "4%"}, "mean coordination number": {"bar": "missed, with an error in a change of 13% (15% among films), against a bar of 10% and 69% for predicting no change", "least_change_taken_as_resolved": "17%"}}}, "atoms_in_the_cell": {"Nb": 4, "O": 66, "Ti": 28}, "density_g_per_cm3": 4.106, "youngs_modulus_gpa": 126.732, "mean_coordination": 5.781, "mean_bond_length_angstrom": 1.952, "formation_energy_ev_per_atom": -3.222, "bulk_modulus_gpa": 105.046, "shear_modulus_gpa": 48.783, "failures": [], "structure_from_the_learned_potential": {"cubic_cell_side_angstrom": 10.356, "positions_angstrom": {"Nb": [[5.999, 7.808, 10.082], [8.227, 5.287, 5.123], [0.23, 3.023, 9.125], [8.929, 9.626, 5.44]], "O": [[6.311, 9.562, 0.815], [4.354, 5.953, 4.199], [2.46, 0.057, 7.58], [3.464, 3.892, 9.001], [2.289, 1.184, 2.259], [7.99, 8.177, 9.766], [10.257, 10.091, 0.293], [3.119, 3.417, 3.882], [1.992, 5.529, 4.908], [0.482, 1.026, 8.45], [4.202, 7.238, 6.764], [0.448, 4.858, 9.329], [0.692, 9.544, 3.035], [10.066, 7.377, 8.844], [2.054, 5.596, 7.302], [9.426, 6.859, 1.496], [1.54, 6.464, 2.391], [1.24, 8.054, 0.206], [7.014, 0.675, 8.385], [0.37, 3.204, 4.898], [6.416, 7.57, 8.127], [8.962, 4.24, 1.074], [5.683, 3.929, 3.285], [3.121, 8.743, 2.513], [5.271, 5.991, 9.437], [0.202, 10.115, 6.088], [0.766, 3.171, 7.308], [5.272, 9.399, 9.008], [6.244, 1.536, 3.49], [3.994, 3.19, 1.148], [2.712, 6.082, 10.122], [4.805, 9.837, 6.504], [9.746, 5.701, 6.43], [6.66, 6.926, 1.447], [2.421, 8.694, 5.245], [6.246, 3.543, 8.618], [1.319, 4.082, 2.359], [8.781, 0.425, 3.874], [9.711, 5.455, 3.83], [6.908, 2.108, 0.595], [8.618, 9.164, 1.847], [6.098, 4.442, 0.958], [1.416, 2.458, 0.098], [4.796, 4.618, 6.79], [8.339, 8.848, 7.183], [7.848, 5.517, 8.998], [4.219, 0.043, 3.891], [3.944, 5.751, 1.808], [6.969, 10.108, 5.636], [10.131, 1.99, 2.695], [4.38, 8.095, 0.715], [4.74, 0.891, 1.391], [7.138, 6.177, 3.802], [8.03, 3.579, 4.204], [8.684, 1.714, 6.171], [7.555, 4.089, 6.606], [8.686, 2.821, 9.011], [3.036, 2.338, 6.744], [7.345, 6.401, 6.462], [6.181, 8.75, 3.282], [1.828, 1.094, 4.796], [4.446, 1.572, 9.269], [5.768, 2.055, 6.427], [8.819, 8.081, 4.418], [2.666, 10.304, 10.228], [2.11, 8.166, 8.225]], "Ti": [[3.673, 5.798, 5.944], [7.446, 2.361, 7.352], [1.404, 9.786, 9.197], [6.34, 5.291, 7.766], [6.403, 9.433, 7.444], [1.409, 1.278, 6.75], [1.448, 6.461, 8.842], [5.68, 2.591, 1.961], [7.673, 7.88, 2.815], [5.894, 0.641, 9.974], [9.918, 0.185, 2.168], [4.374, 2.81, 7.765], [2.356, 9.875, 3.873], [10.21, 5.308, 2.156], [9.164, 2.253, 4.376], [2.763, 5.099, 3.217], [3.254, 8.844, 6.812], [4.881, 9.486, 2.178], [9.601, 8.261, 0.351], [5.584, 0.793, 4.971], [1.646, 2.475, 3.434], [3.001, 1.66, 0.604], [4.163, 4.797, 10.35], [5.677, 5.566, 2.713], [2.602, 7.407, 1.245], [0.827, 4.7, 6.105], [8.4, 7.165, 8.081], [7.628, 3.943, 10.288]]}}, "structure_relaxed_by_dft": {"cubic_cell_side_angstrom": 10.383, "positions_angstrom": {"Nb": [[6.016, 7.806, 10.102], [8.253, 5.296, 5.121], [0.225, 3.038, 9.168], [8.942, 9.655, 5.458]], "O": [[6.331, 9.589, 0.813], [4.361, 5.964, 4.207], [2.453, 0.047, 7.592], [3.493, 3.909, 9.034], [2.328, 1.203, 2.269], [8.002, 8.156, 9.8], [10.27, 10.108, 0.293], [3.14, 3.427, 3.878], [2.0, 5.528, 4.921], [0.499, 1.043, 8.484], [4.211, 7.251, 6.772], [0.458, 4.878, 9.349], [0.704, 9.587, 3.042], [10.102, 7.424, 8.859], [2.062, 5.614, 7.326], [9.438, 6.887, 1.518], [1.544, 6.467, 2.379], [1.239, 8.077, 0.229], [7.015, 0.679, 8.399], [0.38, 3.206, 4.924], [6.432, 7.577, 8.134], [8.994, 4.242, 1.035], [5.706, 3.944, 3.269], [3.135, 8.759, 2.54], [5.283, 6.026, 9.467], [0.183, 10.181, 6.097], [0.769, 3.186, 7.352], [5.301, 9.402, 9.036], [6.238, 1.539, 3.494], [4.01, 3.192, 1.152], [2.728, 6.106, 10.153], [4.829, 9.854, 6.536], [9.772, 5.673, 6.415], [6.659, 6.943, 1.457], [2.433, 8.734, 5.282], [6.261, 3.565, 8.638], [1.307, 4.089, 2.383], [8.793, 0.432, 3.892], [9.72, 5.454, 3.806], [6.912, 2.12, 0.578], [8.643, 9.183, 1.858], [6.109, 4.462, 0.94], [1.435, 2.479, 0.099], [4.806, 4.64, 6.821], [8.353, 8.874, 7.205], [7.862, 5.529, 8.999], [4.236, 0.035, 3.918], [3.948, 5.753, 1.818], [6.988, 10.138, 5.645], [10.171, 1.98, 2.718], [4.391, 8.124, 0.721], [4.758, 0.884, 1.382], [7.159, 6.188, 3.809], [8.056, 3.577, 4.234], [8.694, 1.736, 6.197], [7.532, 4.115, 6.612], [8.704, 2.831, 9.013], [3.036, 2.351, 6.781], [7.388, 6.427, 6.471], [6.198, 8.769, 3.277], [1.842, 1.104, 4.806], [4.465, 1.573, 9.286], [5.778, 2.055, 6.465], [8.828, 8.109, 4.427], [2.659, 10.332, 10.258], [2.144, 8.184, 8.271]], "Ti": [[3.677, 5.81, 5.962], [7.464, 2.388, 7.38], [1.404, 9.807, 9.221], [6.358, 5.343, 7.757], [6.434, 9.471, 7.461], [1.418, 1.295, 6.774], [1.462, 6.476, 8.873], [5.693, 2.601, 1.96], [7.704, 7.894, 2.82], [5.911, 0.629, 10.007], [9.938, 0.182, 2.183], [4.393, 2.823, 7.799], [2.374, 9.902, 3.896], [10.226, 5.308, 2.134], [9.199, 2.252, 4.4], [2.754, 5.118, 3.222], [3.274, 8.87, 6.85], [4.897, 9.503, 2.188], [9.632, 8.281, 0.36], [5.598, 0.804, 4.989], [1.663, 2.477, 3.442], [3.016, 1.659, 0.604], [4.187, 4.814, 0.006], [5.68, 5.598, 2.732], [2.617, 7.436, 1.252], [0.845, 4.692, 6.132], [8.425, 7.186, 8.109], [7.619, 3.943, 10.293]]}}, "run_times": ["melt and quench on the learned potential PET-MAD-S 1.6 (with VASP's single points, to correct its pressure), 6 runs (98 to 102 atoms): 5,739 to 6,179 s each on 4 vCPUs (AMD EPYC).", "r²SCAN+rVV10 relaxation in VASP, 6 runs (98 to 102 atoms): 673 to 5,869 s each on 16 vCPUs (AMD EPYC).", "r²SCAN response to a field in VASP, 4 runs (98 to 102 atoms): 999 to 2,272 s each on 16 vCPUs (AMD EPYC, Intel Xeon).", "r²SCAN+rVV10 force constants in VASP, 4 runs (98 to 102 atoms): 997 to 1,742 s each on 16 vCPUs (AMD EPYC, Intel Xeon).", "r²SCAN+rVV10 elastic constants in VASP, 6 runs (98 to 102 atoms): 1,468 to 3,609 s each on 16 vCPUs (AMD EPYC, Intel Xeon).", "HSE06 levels in VASP, 4 runs (98 to 102 atoms): 175 to 415 s each on 16 vCPUs (AMD EPYC, Intel Xeon).", "r²SCAN optical spectrum in VASP, 4 runs (98 to 102 atoms): 902 to 1,324 s each on 16 vCPUs (AMD EPYC)."]}